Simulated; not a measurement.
{"formula": "Ni6RhIr", "space_group": "P-6m2", "property": "orbital make-up of the electronic states", "method": {"name": "r²SCAN, with Löwdin's projections of the states", "program": "our DFT code", "known_error": "In our tests on 61 crystals, our DFT code and VASP agreed within 0.05 eV on a centre and 1 point on a share nine times in ten, but another choice of orbitals often changes a share by 10 to 60% of itself, and typically moves a centre by 0.1 eV, or by 0.3 for an early metal's d and 0.7 for a metal's p."}, "notes": ["Our DFT code projects the states on free atoms' orbitals, made orthogonal by Löwdin's method, and our own script averages over energy, so counts and shares are approximate.", "A shell's centre is the mean energy of the middle 80% of its filled states, over all its element's atoms, and its marks are the means around their 10% and 90% points. Its count includes its share of the bonds, so a formally empty shell has one too.", "Energies are from the Fermi level, and states are counted down to −12 eV. A shell may have gaps between its marks, so its centre is a mean and needn't be a level. Weight in a distant band can pull a mark far out, and the centre too.", "Densities of states are of both spins, and are converged to about 5%, except beside narrow peaks and in dips. Those at the Fermi level are averaged over about 0.1 eV, so beside a steep edge they take in its tail.", "The rest of the states lies in shells that aren't named, such as most elements' outer s, or in no orbital, as between the atoms. Most metals' empty p shells aren't projected on, so their neighbours' counts and shares take in part of that weight.", "These states are calculated without spin–orbit coupling, which would split Ir 5d.", "The remaining notes are on the crystal's structure and ground state.", "The magnetic orders were compared without spin–orbit coupling, which is strong on Rh and Ir, and can change which is lowest.", "r²SCAN can give a metal moments that are too large, or that the real one lacks, and can choose the wrong order."], "structure": {"cell": {"a": 5.084, "c": 4.133}, "sites": [["Ni", "3j", 0.5022, 0.4978, 0], ["Ni", "3k", 0.8303, 0.1697, 0.5], ["Rh", "1a", 0, 0, 0], ["Ir", "1d", "1/3", "2/3", 0.5]], "relaxed_in": "r²SCAN", "starting_structure": "a calculated one from the Alexandria database"}, "values": {"filled_shells": {"Ni 3d": {"electrons_per_atom": 8.7, "centre_eV": -2.38, "lower_mark_eV": -4.5, "upper_mark_eV": -0.7}, "Rh 4d": {"electrons_per_atom": 8.4, "centre_eV": -3.17, "lower_mark_eV": -5.4, "upper_mark_eV": -0.8}, "Ir 5d": {"electrons_per_atom": 8.1, "centre_eV": -3.58, "lower_mark_eV": -5.7, "upper_mark_eV": -0.8}}, "states_at_the_fermi_level_per_eV_per_atom": 1.36, "mean_states_per_eV_per_atom_in_ranges_from_the_fermi_level": {"−1.5 to 0 eV": 1.64, "−0.3 to 0 eV": 1.21, "0 to 0.3 eV": 1.23, "0 to 1.5 eV": 0.77}, "shares_at_the_fermi_level_percent": {"Ni 3d": 76, "Rh 4d": 10, "Ir 5d": 8, "the rest": 6}, "states_at_the_fermi_level_per_eV_per_atom_of_its_element": {"Ni 3d": 1.37, "Rh 4d": 1.04, "Ir 5d": 0.89}}, "ground_state": {"method": "r²SCAN", "program": "our DFT code", "energy_above_hull_meV_per_atom": 35, "magnetic_order": "ferromagnetic"}, "notes_on_the_results": {"notes": ["Within 1.5 eV of the Fermi level the density of states, per eV and atom and averaged over about 0.1 eV, is highest (2.53) at −1.35 eV. Within 1.5 eV of the Fermi level it is lowest (0.28) at the upper end of that range."]}, "run_times": {"this_property": ["Our DFT code, r²SCAN single point with density of states (8 atoms, 576 k-points, 3,600-point k-mesh for the density of states, spin-polarised): 98 s on 16 vCPUs (Intel Xeon)."]}}